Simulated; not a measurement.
{"film": "amorphous In–Ga–Zn oxide (In:Ga:Zn = 4:2:3)", "defect": "one added H", "method": "Plane-wave PAW DFT in VASP 6.6.1, with the potentials In_d, Ga_d_GW, Zn, O and H, at 450 eV, in a periodic amorphous cell of about 72 metal atoms, made self-consistent at the one k-point (¼, ¼, ¼). Each run begins with a rough one in PBEsol, which in a charged cell gives a BRMIX warning, as it starts from neutral atoms. Every run is a single point at a structure that r²SCAN relaxed in our DFT code, in a cell that a learned potential had quenched. A defect's structure is a minimum from a search about one site. It needn't be the lowest there, nor its charge the stable one. The cell has one defect for about 100 O, and a uniform background cancels any charge. Its O are matched to the perfect film's by the least movement, which also names any vacant site, and a distance from the defect is from the nearest of that site and its H. r²SCAN and LAK are meta-GGAs, and HSE06 is a screened hybrid. A quadrupole coupling, as NMR sees it, is C_Q = eQV_zz/h, where V_zz is the largest principal value in size of the electric field gradient at the nucleus, with the atoms at rest and no spin. η is that tensor's asymmetry, from 0 to 1, and near 1 the sign of C_Q means little. Q is 2.85783 for ²H, −25.58 for ¹⁷O, 772 for ¹¹⁵In, 107 for ⁷¹Ga and 122 for ⁶⁷Zn, in mb (Pyykkö, Mol. Phys. 116, 1328, 2018), the last good to 8%. The cores are frozen, so their polarisation is left out. The atoms described are any H, any hydroxyl's O, the nearest metal to any H on metal and, where electrons are trapped, the nearby metal or pair of metals whose spheres gain most s electrons in r²SCAN. Beside an H, those must also match the metals that hold the electrons in our DFT code. If that leaves no O or no metal, the most changed one is added, which is that within 4 Å whose 1s level the defect moves most, up or down. In, Ga and Zn count as bonded to O within 2.65, 2.35 and 2.5 Å, and to H within 2.45, 2.2 and 2.25, and H to O within 1.3.", "film's_making": "The film is modelled by 6 cubic, periodic and stoichiometric cells of 168 atoms, with no surface and no hydrogen of their own. A learned potential cooled each from a melt, at 10 K/ps from 1,900 to 700 K, at no pressure. 2 more of this film's cells were dropped for beginning to crystallise. r²SCAN relaxed the cells to zero pressure, though a cube keeps a shear stress of about 1 GPa, and aged them: it put a vacancy (neutral, and +2) or a proton at each O, or a hydride beside each metal atom, relaxed, undid that and relaxed again, and kept any form that was over 0.04 eV lower with no O–O or metal–metal bond. A wider search can still find lower ones. A sputtered or ALD film isn't made so, and its structure may differ.", "known_errors": "Against PySCF's r²SCAN with all electrons in 11 small molecules, the gradients at In, Ga and Zn were on average 10 to 12% too small with the usual potentials, and 2 to 4% with semicore ones, which free the next s and p shells. With either they were about 4% too small at O, and 3% too large at H. In four cells of amorphous InGaZnO₄, semicore potentials raised In's by 10%, Ga's by 9% and Zn's by 4%. No value here is corrected for that. In five defects' cells with the usual potentials, a cutoff of 600 eV or four k-points moved an element's in r²SCAN by under 1% on average. No larger cell was tried, and no second code has repeated a film.", "lab_check": "Against seven measured couplings of Zn, Ga and O in crystalline oxides and hydroxides, r²SCAN's median miss was 20%, which misses our bar of 15%, LAK's 20% and HSE06's 18%. r²SCAN's were 20 to 26% too small at three Ga, 43% at the one Zn, and up to 17% too large at three O. With semicore potentials, which we tried afterwards, its median miss was 18%. We found none at In or H, or in a film.", "series": "Quadrupole couplings: added H atoms in amorphous In–Ga–Zn oxide (In:Ga:Zn = 4:2:3)", "cell": {"name": "cell 3, site 76", "atoms_with_no_defect": "In32 Ga16 Zn24 O96", "side_Å": 13.0, "film's_density_g/cm³": 6.04}, "charge": "−1", "hydrogen_is": "H on metal", "atoms_within_4_Å_of_the_defect_or_described_below,_by_their_numbers_in_this_cell,_xyz_in_Å": "H 168: 0.00 0.00 0.00; In 27: 0.53 1.17 1.23; In 16: -1.70 0.62 -1.21; Zn 50: 1.90 -1.41 -0.21; O 76: 0.97 -1.16 -1.84; O 128: -2.36 -0.43 0.49; In 29: -1.06 -1.94 1.08; O 94: -0.09 1.93 -1.64; O 74: 0.27 -0.72 2.56; O 78: 2.41 -0.11 1.20; O 100: 0.78 -2.87 0.77; In 0: 1.57 0.60 -2.66; O 129: -1.63 2.21 1.56; O 120: 1.56 2.91 0.39; O 81: -1.49 -2.95 -0.78; O 157: -1.72 -0.47 -2.92; In 26: -0.67 -2.21 -2.74; Ga 46: 2.08 -1.18 2.71; O 151: 3.21 1.15 -1.35; Ga 34: 0.18 3.60 -0.84; O 150: 0.87 2.44 2.86; In 22: -3.20 0.69 2.05; O 116: -3.19 2.03 -1.19", "about_this_form": ["This form came from a search for H on metal, which usually isn't the lowest at this charge: in r²SCAN a hydroxyl beside a metal–metal bond is often lower."], "nuclei": [{"nucleus": "²H of atom 168", "is": "an H on metal", "neighbours_(and_how_many_O_each_metal_has)": "In at 1.77 Å (5 O), In at 2.18 Å (4 O); nearest O at 2.38 and 2.45 Å", "C_Q_MHz": {"r²SCAN": 0.046, "LAK": 0.048, "HSE06": 0.047}, "η": {"r²SCAN": 0.39, "LAK": 0.4, "HSE06": 0.41}}, {"nucleus": "¹⁷O of atom 128", "is": "the most changed O within 4 Å", "neighbours_(and_how_many_O_each_metal_has)": "In at 2.08 Å (5 O), In at 2.09 Å (5 O), In at 2.11 Å (4 O)", "from_the_defect_Å": 2.45, "in_the_perfect_film": "In at 2.09 Å (5 O), In at 2.12 Å (4 O), In at 2.19 Å (5 O), In at 2.39 Å (7 O)", "moved_from_there_Å": 0.8, "in_the_perfect_film_in_r²SCAN": {"C_Q_MHz": 2.03, "η": 0.41}, "C_Q_MHz": {"r²SCAN": 5.67, "LAK": 5.21, "HSE06": 5.91}, "η": {"r²SCAN": 0.23, "LAK": 0.24, "HSE06": 0.22}}, {"nucleus": "¹¹⁵In of atom 27", "is": "the nearest metal to an H on metal", "neighbours": "O at 2.10, 2.19, 2.28, 2.32 and 2.42 Å; H at 1.77 Å; nearest metal Ga at 3.10 Å", "from_the_defect_Å": 1.77, "in_the_perfect_film": "O at 2.15, 2.22, 2.27, 2.33, 2.39, 2.40 and 2.40 Å; nearest metal Ga at 3.08 Å", "moved_from_there_Å": 0.23, "in_the_perfect_film_in_r²SCAN": {"C_Q_MHz": -122, "η": 0.58}, "C_Q_MHz": {"r²SCAN": -388, "LAK": -389, "HSE06": -406}, "η": {"r²SCAN": 0.25, "LAK": 0.26, "HSE06": 0.25}}], "other_atoms_within_4_Å": {"columns": "the atom (and its neighbours), its distance from the defect in Å, C_Q in MHz in the perfect film in r²SCAN, the same here in r²SCAN, LAK and HSE06, and η here in r²SCAN", "rows": ["In 16 (4 O and 1 H, was 4 O) 2.18 -281 141 140 149 0.64", "Zn 50 (4 O) 2.38 -21.7 20.3 20.5 -21.0 0.99", "O 76 (In2Zn) 2.38 3.96 5.27 4.92 5.52 0.04", "In 29 (5 O) 2.46 193 251 251 264 0.51", "O 94 (In2Ga) 2.53 2.80 5.15 4.86 5.34 0.42", "O 74 (In2GaZn) 2.67 -2.45 -2.61 -2.58 -2.64 0.15", "O 78 (InGaZn2) 2.70 1.75 -2.17 -2.03 -2.24 0.70", "O 100 (In2Zn2) 3.07 2.97 3.08 2.97 3.17 0.76", "In 0 (5 O, was 4 O) 3.15 335 -242 -239 -259 0.66", "O 129 (In4) 3.16 -2.49 2.53 2.35 2.66 0.85", "O 120 (In2Ga2) 3.32 -2.53 -2.19 -2.03 -2.35 0.38", "O 81 (In2Ga) 3.39 4.92 4.43 4.09 4.68 0.69", "O 157 (In2Zn) 3.42 5.25 4.93 4.48 5.21 0.33", "In 26 (6 O) 3.59 -298 -296 -295 -311 0.43", "Ga 46 (4 O) 3.61 16.9 15.3 15.2 16.0 0.81", "O 151 (In3Zn) 3.66 -3.06 -2.72 -2.64 -2.74 0.37", "Ga 34 (5 O) 3.70 -18.2 -20.5 -20.8 -21.5 0.15", "O 150 (In3Ga) 3.86 1.68 1.49 1.45 1.49 0.85", "In 22 (5 O) 3.86 -200 -129 -126 -136 0.56", "O 116 (In3) 3.96 4.68 5.14 4.67 5.45 0.12"]}, "run_times": ["r²SCAN ground state, with core levels and field gradients, in VASP, 2 runs (168 to 169 atoms): 706 to 734 s each on 16 vCPUs (AMD EPYC).", "LAK ground state, with core levels and field gradients, in VASP (169 atoms): 849 s on 16 vCPUs (AMD EPYC).", "HSE06 ground state, with core levels and field gradients, in VASP (169 atoms): 3,799 s on 16 vCPUs (AMD EPYC)."]}